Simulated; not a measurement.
{"formula": "BaZn3(BO3)2F2", "space_group": "P-3", "property": "lattice thermal conductivity", "of": {"temperature_K": 300}, "method": {"name": "the phonons' Boltzmann equation with three-phonon, four-phonon and isotope scattering, and wave-like tunnelling between branches, on forces from r²SCAN", "program": "The DFT code, phono3py 4.13 and FourPhonon 1.3, with our own scripts for the force constants", "known_error": "In our test of r²SCAN near 300 K on 44 crystals that are bonded in three dimensions, it lay typically 13% above single crystals' measured values and 50% above polycrystals', and one in ten was off by a factor of 2."}, "notes": ["The crystal is taken as perfectly ordered, and any mixing of its elements on one kind of site, as in a solid solution, would usually lower the conductivity, and greatly if their masses differ widely.", "The conductivity is a mean over directions, for the perfect lattice as it is at 0 K, whether or not that survives to this temperature.", "The force constants were fitted to the forces in 100 randomly displaced supercells, with Born charges found by perturbation theory with r²SCAN.", "The strongest bonds set the cubic forces' share, which says little of a loosely held atom.", "The carriers' medians are weighted by the heat that each mode carries, and that of the free path needn't be the product of the other two. These medians follow whichever modes still carry the heat, so more scattering can raise them.", "Branches are counted from the lowest at each wavevector.", "The phonons' mesh has 567 wavevectors, and a listed mode's share of the heat is that of all its equivalent wavevectors together. The modes nearest Γ also stand for the longer waves that the mesh misses, so their shares, and those of the lowest frequencies, depend on the mesh.", "Tunnelling between branches is in the conductivity, and is left out of the shares of the heat and of the medians.", "An element's sites are numbered in the order in which the structure lists them.", "Wavevectors q are in the reciprocal axes of the conventional cell.", "The remaining notes are on the crystal's structure and ground state.", "The gap in r²SCAN is typically 20 to 30% too narrow, by our tests."], "structure": {"cell": {"a": 4.89, "c": 7.695}, "sites": [["Ba", "1a", 0, 0, 0], ["Zn", "1b", 0, 0, 0.5], ["Zn", "2d", "1/3", "2/3", 0.289], ["B", "2d", "1/3", "2/3", 0.6718], ["O", "6g", 0.0721, 0.3683, 0.67], ["F", "2d", "1/3", "2/3", 0.0318]], "relaxed_in": "r²SCAN", "starting_structure": "a calculated one from the Open Quantum Materials Database"}, "values": {"conductivity_W_per_m_K": 2.2, "conductivity_by_axis_W_per_m_K": {"a": 2.4, "b": 2.4, "c": 1.7}, "isotopically_pure_conductivity_W_per_m_K": 2.2, "conductivity_in_100_nm_grains_W_per_m_K": 1.8, "conductivity_by_axis_within_one_100_nm_grain_W_per_m_K": {"a": 2.0, "b": 2.0, "c": 1.3}, "frequency_below_which_heat_is_carried_in_100_nm_grains_cm-1": {"50%": 61, "90%": 225}, "percent_of_heat_by_the_lowest_three_branches_in_100_nm_grains": 56, "lattice_thermal_diffusivity_mm2_per_s": 0.83, "isochoric_heat_capacity_MJ_per_m3_K": 2.61, "heat_carriers": {"median_free_path_nm": 14, "median_speed_km_per_s": 2.4, "median_lifetime_ps": 5.3, "percent_of_heat_capacity_that_carries_half_the_heat": 0.69}, "frequency_below_which_heat_is_carried_cm-1": {"50%": 56, "90%": 186}, "percent_of_heat_by_frequency_cm-1": {"0 to 50": 41, "50 to 100": 32, "100 to 150": 13, "150 to 200": 5, "200 to 250": 3, "250 to 300": 1, "300 to 350": 1, "over 350": 5}, "percent_of_heat_by_branch": {"1": 28, "2": 20, "3": 16, "4": 6, "5": 4, "6": 4, "7 to 42": 21}, "modes_that_carry_the_most_heat": [{"branch": 1, "at": "q = (1/9, 0, 0)", "equivalent_wavevectors": 6, "frequency_cm-1": 22, "speed_km_per_s": 2.5, "lifetime_ps": 37, "percent_of_heat": 6.8}, {"branch": 3, "at": "q = (1/9, 0, 0)", "equivalent_wavevectors": 6, "frequency_cm-1": 57, "speed_km_per_s": 5.3, "lifetime_ps": 6.0, "percent_of_heat": 5.1}, {"branch": 2, "at": "q = (1/9, 0, 0)", "equivalent_wavevectors": 6, "frequency_cm-1": 31, "speed_km_per_s": 3.4, "lifetime_ps": 13, "percent_of_heat": 4.4}, {"branch": 3, "at": "q = (1/9, 0, 1/7)", "equivalent_wavevectors": 6, "frequency_cm-1": 59, "speed_km_per_s": 4.8, "lifetime_ps": 6.2, "percent_of_heat": 3.5}, {"branch": 2, "at": "q = (0, 1/9, 1/7)", "equivalent_wavevectors": 6, "frequency_cm-1": 32, "speed_km_per_s": 3.1, "lifetime_ps": 13, "percent_of_heat": 3.2}, {"branch": 2, "at": "q = (0, 0, 1/7)", "equivalent_wavevectors": 2, "frequency_cm-1": 16, "speed_km_per_s": 2.5, "lifetime_ps": 71, "percent_of_heat": 3.1}, {"branch": 1, "at": "q = (0, 0, 1/7)", "equivalent_wavevectors": 2, "frequency_cm-1": 16, "speed_km_per_s": 2.5, "lifetime_ps": 71, "percent_of_heat": 3.1}, {"branch": 3, "at": "q = (0, 0, 1/7)", "equivalent_wavevectors": 2, "frequency_cm-1": 25, "speed_km_per_s": 4.0, "lifetime_ps": 25, "percent_of_heat": 2.8}], "heat_capacity_weighted_anharmonic_linewidth_percent_of_frequency": 3.6, "cubic_forces_at_classical_thermal_displacements_percent_of_harmonic": 16, "four_phonon_percent_of_heat_carrying_phonons_scattering": 9, "tunnelling_percent_of_conductivity": 17}, "ground_state": {"method": "r²SCAN", "program": "dft", "energy_above_hull_meV_per_atom": 12, "magnetic_order": "none"}, "notes_on_the_results": {"notes": ["The conductivity would be 9% higher without four-phonon scattering, and unchanged in the relaxation-time approximation.", "Our own correction for the longest sound waves, which phono3py's mesh samples poorly, gives 13% of the conductivity.", "The grains' walls are taken to scatter every phonon. The conductivity in grains includes 0.35 W/(m K) of tunnelling, which was calculated again with the walls' scattering added to the modes' widths. The values by axis within one grain include tunnelling.", "Tunnelling isn't calculated again for the mean values without four-phonon scattering and with one isotope of each element, but is held at 0.36 W/(m K).", "By the fitted force constants, the lowest optical mode at Γ is 83 cm⁻¹, moving the atoms mostly perpendicular to c, with 64% of its kinetic energy on Ba and 23% on Zn (12% on Zn1 and 11% on Zn2); and the lowest mode of the waves that double the cell, at A, is 51 cm⁻¹, moving the atoms mostly perpendicular to c, with 67% of its kinetic energy on Ba, 13% on Zn (13% on Zn2) and 11% on F. A mode can be low because its atoms are heavy, so these shares needn't show which atom is held most loosely.", "A separate calculation of its harmonic spectrum, by frozen waves, found no imaginary mode at its own wavevectors."]}, "run_times": {"this_property": ["Drawing of randomly displaced supercells: 2 s on 4 vCPUs (AMD EPYC).", "r²SCAN single point, 40 runs: from 12 s (42 atoms, 2×2×2 k-mesh) to 20 s (42 atoms, 12 k-points) on 4 vCPUs (AMD EPYC), summing to 10 min.", "r²SCAN single point, 64 runs: from 7 s to 12 s (both of those: 56 atoms, 2×2×2 k-mesh) on 16 vCPUs, summing to 9.6 min.", "r²SCAN DFPT permittivity and Born charges with their ground state (14 atoms, 75 k-points, further k-points of its own for the field's response): 9 s on 16 vCPUs (AMD EPYC).", "phono3py and FourPhonon, phonon Boltzmann transport with three-phonon scattering and randomly sampled four-phonon processes, after a fit of force constants to given forces (14 atoms, 567 three-phonon q-points): 3.4 min on 16 vCPUs (AMD EPYC).", "Together these used 4.2 vCPU-hours."]}}